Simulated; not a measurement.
{"property": "adsorption energy", "adsorbate": "AlMe2Cl", "adsorbate_name": "chlorodimethylaluminium", "adsorbate_formula": "C2H6AlCl", "surface": "W(110), with half a layer of O in threefold hollows (2×1)", "series": ["Adsorption of the methylaluminium chlorides on W(110), with half a layer of O in threefold hollows (2×1), changing the number of Cl", "Adsorption of compounds of Al on W(110), with half a layer of O in threefold hollows (2×1), changing the ligands", "Adsorption of AlMe2Cl on metals with adsorbed O, changing the metal, with its usual cover of O"], "definition": "The energy of the slab with one adsorbate, less those of the relaxed clean slab and the free adsorbate, so that a negative one means binding. It has no zero-point, thermal or spin–orbit term.", "method": "Plane-wave PAW DFT, with a dipole correction and Gaussian smearing of 0.2 eV, extrapolated to none. r²SCAN+rVV10 relaxed the slabs at a cutoff of 570 eV with a Γ-centred 3×3 mesh. rev-vdW-DF2 and vdW-DF2 each relaxed the lowest structure and its references again, with no search of its own (so a looser form may be lower in it) and with the slab scaled to its own lattice, at 510 eV (570 for vdW-DF2). The free adsorbate is in a box, at Γ with 0.01 eV of smearing, relaxed from a conformer that the learned potential OrbMol chose. The DFT code's cutoffs are the middle of a smooth edge, and its single points have its search for lower electronic states. The slab's runs have no spin.", "slab": "The slab was cut from the bulk crystal, with 4 atomic layers. The lowest 2 are held at the bulk's places. Its cell has 64 W and 8 O, and one adsorbate on one side, which is 0.88 per nm².", "search": "The learned potential PET-MAD with D3 and another learned potential proposed poses from 240 starts and 48 further moves. DFT took a few steps in 13 trials, and went on to relax 6. The search was for the whole molecule, and didn't look for its reactions, whose products may lie much lower. Starts were put in contact, so a barrier may lie between the gas and a structure here.", "known_errors": "This sort of face wasn't checked against measurements. On others r²SCAN+rVV10 mostly bound small adsorbates too strongly, with mean errors of 23% for atoms, radicals and CO on bare metals, 31% for other molecules there and 41% on bare conducting compounds. Against the RPA on its own structures, on Cu, Ru, Mo and TiN, r²SCAN+rVV10 bound molecules more strongly by 0.42 eV on average (44%, in 38 cases), and atoms and radicals by 0.45 eV (12%, in 17). rev-vdW-DF2 did so by 21% and 13%. In 70 random cases, two searches that were at least as thorough as this one differed by over 0.05 eV in five (by up to 1.2 eV, or about 50%), and in a sixth only one of them found a minimum with the molecule whole. So a lower structure is missed in a few per cent or more. In 25 cases, 1.3 to 2 times the area moved the energy by 0.02 eV on average (1%), and 0.19 at most. On ten metallic faces two more held layers moved CO's and O's energies by 0.06 eV on average (2%), and by 0.13 at most.", "notes": ["The energies count from a single molecule, but its vapour can be largely dimers or larger clusters, from which it would bind less strongly."], "adsorption_energy_eV": {"r²SCAN+rVV10": -1.91, "rev-vdW-DF2": -1.66, "vdW-DF2": -1.31}, "agreement": "The 3 functionals agree on the sign. They span 0.60 eV, or 31% of r²SCAN+rVV10's value.", "the_same_from_half_of_[AlMe2Cl]2_eV": {"r²SCAN+rVV10": -1.19, "rev-vdW-DF2": -1.01, "vdW-DF2": -0.79}, "lower_product_from_another_start": {"about": "So in r²SCAN+rVV10 the whole adsorbate is at best metastable. The barrier to this wasn't calculated and may be high, and other products may lie lower.", "binding": "It is split into CH3AlCl (bonded to the surface's O) and CH3 (bonded to the surface's W). Within the adsorbate 1 Al–C bond opened.", "energy_from_the_same_zero_eV": {"r²SCAN+rVV10": -2.4, "rev-vdW-DF2": -2.07, "vdW-DF2": -1.51}}, "log10_of_the_desorption_rate_per_s": {"about": "Only an estimate, which takes the binding energy for the barrier. Its prefactor of 1e16 per second is assumed, and could be off by two or three powers of ten. Each 0.1 eV of error in the energy is about another, and r²SCAN+rVV10 mostly binds too strongly, so the true rate is probably higher, and may lie outside the range. A reaction may come first.", "150 °C": {"r²SCAN+rVV10": -7, "range_over_the_functionals": [-7, 0]}, "300 °C": {"r²SCAN+rVV10": -1, "range_over_the_functionals": [-1, 4]}}, "in_r²SCAN+rVV10": {"geometry": {"about": "A bond here is a distance within 0.4 Å of the sum of two covalent radii, or 0.3 Å with H.", "binding": "Its Al is bonded to 1 O of the surface; its Cl is bonded to 2 W of the surface.", "bonds_to_the_surface": {"adsorbate Al (which had bonds to 2 C and 1 Cl) to surface O (which had bonds to 3 W)": {"ang": [1.84], "bond_index_ICOBI": [0.5]}, "adsorbate Cl (which had bonds to 1 Al) to surface W (which had 1 O among its neighbours)": {"ang": [2.64], "bond_index_ICOBI": [0.26]}, "adsorbate Cl (which had bonds to 1 Al) to surface W (which had 2 O among its neighbours)": {"ang": [2.67], "bond_index_ICOBI": [0.24]}}, "height_of_its_lowest_Cl_over_the_outermost_O_ang": 1.16, "its_most_changed_bonds_free_and_adsorbed_ang": {"Al–Cl": [[2.112, 2.435]]}, "angles_free_and_adsorbed_deg": {"at its bonded Al": [[116.4, 116.5, 127.1], [102.6, 108.0, 127.0]]}, "largest_move_in_the_slab_but_for_H_ang": {"O": 0.16}, "shortest_distance_to_its_periodic_images_ang": 6.35}, "parts_of_the_energy_eV": {"straining_the_slab": 0.29, "straining_the_adsorbate": 0.97, "between_its_periodic_images_without_the_slab": -0.02, "joining_the_two_in_those_shapes": -3.15}, "rVV10's_term_within_the_whole_eV": -0.51, "bader_charges_e": {"net_on_the_adsorbate's_atoms": 0.2, "at_its_closest_bonds_before_and_after": {"adsorbate Al (which had bonds to 2 C and 1 Cl)": [2.36, 2.41], "surface O (which had bonds to 3 W)": [-1.14, -1.4], "surface W (which had 1 O among its neighbours)": [0.38, 0.54], "adsorbate Cl (which had bonds to 1 Al)": [-0.85, -0.7]}}, "dipole_of_the_free_adsorbate_debye": 2.09, "work_function_clean_and_covered_eV": [5.13, 4.85], "d_band_centre_of_the_clean_site_from_the_fermi_level_eV": {"W": -0.18}, "structure": {"about": "In Å, from the slab's nearest atom, with z along the outward normal.", "cell_ang": [[10.951, 0.0, 0.0], [-3.65, 10.325, 0.0], [0.0, 0.0, 29.0]], "adsorbate": ["Al 0.40 0.26 1.78", "C 1.67 -1.03 2.49", "H 2.04 -0.69 3.47", "H 2.55 -1.17 1.85", "H 1.22 -2.01 2.63", "C -1.11 1.03 2.71", "H -2.02 0.47 2.48", "H -1.30 2.07 2.41", "H -0.99 1.01 3.79", "Cl 1.84 2.07 1.04"], "nearest_atoms_of_the_slab": ["O 0.00 0.00 0.00", "O -0.96 2.68 -0.13", "W 3.12 1.79 -1.25", "W 0.49 1.76 -1.24", "O 0.89 -2.52 -0.15", "O 4.60 2.67 -0.11", "W 1.38 -0.87 -1.29", "W 2.19 4.44 -1.36", "W 4.01 -0.75 -1.33", "O 5.46 0.06 -0.14", "W -1.48 -0.75 -1.35", "O 3.63 5.23 -0.14", "W 2.31 -3.44 -1.28", "W -2.36 1.83 -1.34"]}}, "as_the_other_functionals_relaxed_it": {"rev-vdW-DF2": {"lattice_longer_by_percent": 0.3, "binding": "Its Cl is bonded to 2 W of the surface; its Al is bonded to 1 O of the surface.", "bond_from_its_Cl_to_W_ang": 2.63}, "vdW-DF2": {"lattice_longer_by_percent": 2.7, "bond_from_its_Al_to_O_ang": 1.89}}, "orbital_levels_from_the_vacuum_eV": {"about": "An empty level within 1.2 eV of the vacuum is left out.", "r²SCAN+rVV10": {"free_adsorbate": {"highest_filled": -6.88}}}, "runs_below": "They are those on the slab with its adsorbate, and any that ran out of memory. The references' had like inputs, and are left out with their warnings. The first steps were stopped after six on purpose, which the DFT code can call a failure.", "run_times": ["relaxations with a learned potential, and not DFT (82 atoms): 35 s on one shared H100.", "search for poses with the learned potential PET-MAD-S 1.6.0 and D3 (82 atoms): 519 s on 16 vCPUs (AMD EPYC).", "r²SCAN+rVV10 first steps from several poses in the DFT code, 4 runs (82 atoms): 1,061 to 3,665 s each on 8 vCPUs (AMD EPYC, Intel Xeon).", "r²SCAN+rVV10 relaxation, 5 runs (82 atoms): 240 to 1,656 s each on 8 vCPUs (AMD EPYC).", "r²SCAN+rVV10 single point, 3 runs (82 atoms): 223 to 971 s each on 16 vCPUs (AMD EPYC, Intel Xeon).", "run in the DFT code that needed more memory, 4 runs: 62 to 581 s each on 8 vCPUs (AMD EPYC, Intel Xeon).", "rev-vdW-DF2 relaxation, 2 runs (82 atoms): 282 to 400 s each on 8 vCPUs (AMD EPYC).", "rev-vdW-DF2 single point, 2 runs (82 atoms): 59 to 239 s each on 16 vCPUs (AMD EPYC, Intel Xeon).", "vdW-DF2 relaxation, 2 runs (82 atoms): 300 to 325 s each on 16 vCPUs (AMD EPYC).", "vdW-DF2 single point, 2 runs (82 atoms): 73 to 113 s each on 16 vCPUs (AMD EPYC, Intel Xeon)."]}